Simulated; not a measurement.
{"formula": "La5MgZn4", "space_group": "P4/mmm", "property": "phonon-limited electrical resistivity", "method": {"name": "An attempt at harmonic phonons and their coupling to the electrons by linear response in r²SCAN, without spin–orbit coupling, and then at the Boltzmann equation, whose result our own script scales to the converged plasma energy", "program": "dft", "known_error": "In our tests, several metals that have been made had an imaginary phonon in PBEsol, and of the 48 that didn't, three had one in r²SCAN."}, "notes": ["Mg and Zn are ordered here on sites with like surroundings, over which a real sample may mix them at random. The resistivity is the ordered model's. Scattering by disorder is left out, and can far outweigh the phonons', so the disordered alloy's may be many times higher.", "The DFT code relaxed the crystal again in r²SCAN, where its volume is the same. Linear response gave its harmonic phonons and their coupling to the electrons, on a mesh that stands for a supercell 11 Å wide. The electrons' smearing of 0.4 eV, with which the phonons were calculated, can hide a weak charge-density wave. For the sums over the Fermi surface, the phonons and their coupling were interpolated onto a much denser mesh.", "Spin fluctuations are left out, and if they are strong here they would add to the resistivity."], "caution": "Some of these results are doubtful; see the notes after them.", "values": {"resistivity_300K_microohm_cm": null}, "structure": {"cell": {"a": 3.779, "c": 19.188}, "sites": [["La", "1a", 0, 0, 0], ["La", "2g", 0, 0, 0.1944], ["La", "2g", 0, 0, 0.3837], ["Mg", "1d", 0.5, 0.5, 0.5], ["Zn", "2h", 0.5, 0.5, 0.0972], ["Zn", "2h", 0.5, 0.5, 0.2925]], "relaxed_in": "r²SCAN", "starting_structure": "a calculated one from the Alexandria database"}, "ground_state": {"method": "r²SCAN", "program": "dft", "energy_above_hull_meV_per_atom": 0, "magnetic_order": "none"}, "notes_on_the_results": {"notes": ["No value is given. Its phonons are real at the calculated wavevectors but come out imaginary between them, as they do in a crystal that is nearly unstable, or on a mesh that is too coarse. One such is 2.1i meV, which may be a real instability or the interpolation's fault. There were 3 runs, in which the phonons' mesh, the k-points and the Fermi surface's mesh stood for supercells of the following widths. At 11, 34 and 91 Å, some phonons came out imaginary between the calculated wavevectors, and λ was 0.82. At 15, 30 and 121 Å, a calculated phonon was imaginary, at 0.8i meV. At 15, 45 and 121 Å, some phonons came out imaginary between the calculated wavevectors. No larger mesh was tried, by our limits on a calculation's memory and time. The last run that gave numbers is the one at 11, 34 and 91 Å.", "The run's numbers follow all the same. They may be far off.", "By the Boltzmann equation, phonons give a perfect crystal 84.9 μΩ cm at 300 K, as the inverse of its mean conductivity. It is 74.2 in the plane of a and b, and 119 along c.", "Carriers, in r²SCAN: a plasma energy of 3.51 eV, 0.87 states per eV per atom at the Fermi level, and a root mean square speed of 0.39 × 10⁶ m/s. The plasma energy is a root mean square over directions. It is 3.79 in the plane of a and b, and 2.88 along c. The density of states is averaged over much less than 0.1 eV, and a mean over that range differs from it.", "Scattering: λ = 0.82, and λ_tr = 0.91 with each collision counted by how much it turns the current. Half of λ_tr comes from phonons under 8.1 meV. The lifetime, by Drude's formula, is 4.67 fs.", "In μΩ cm, the resistivity is 1207 λ_tr over the square of the plasma energy in eV, times 0.99 for how fully 300 K excites the phonons, and times 0.97 for the rest: the current favours the states that scatter least, and the bands change within kT of the Fermi level. With only the temperature and the phonons' excitation changed, as in Ziman's formula, it rises by 0.342% per K at 300 K, and falls to 18.5 μΩ cm at 77 K, where that formula errs high. Half of the resistivity at 77 K comes from phonons under 7.2 meV.", "The mean free path, weighted by the current, is 2.49 nm. That is so short that a real crystal's resistivity would begin to saturate, below this value. A square wire 8 nm wide along a, the best of three directions at right angles, would have 87.4 μΩ cm, if its walls scatter every electron diffusely. Wires in other directions may differ: in our two tests on cubic metals, they gave up to 7% more in NiAl, and about twice as much in ReO₃.", "By Drude's formula, the resistivity is scaled from the plasma energy on the Fermi surface's mesh to the converged one. The mean free path isn't scaled, and its change with the mesh isn't given. With an eighth of the points on the mesh for the Fermi surface, the resistivity comes out within 1%, and the wire's differs by under 1%. The full mesh's density of states is within 3% of the converged one. These numbers are from the run at 11, 34 and 91 Å. At q = (0, 0, 0.5), q = (0.5, 0, 0.5) and q = (0.5, 0.5, 0.5) in the reciprocal axes of the cell that is given, where a distortion would double the primitive cell, the phonons are merely interpolated, so an instability there could be missed. The usual correction of the interpolated phonons, from a finer mesh of k-points, couldn't be had, so they are interpolated plainly, which can put λ a fifth or more off."]}, "run_times": {"this_property": ["r²SCAN single point, 2 runs (10 atoms): 10 s (36 k-points) and 25 s (324 k-points) on 4 vCPUs (Intel Xeon).", "r²SCAN relaxation (10 atoms, 144 k-points, 2 steps): 10 s on 16 vCPUs (Intel Xeon).", "r²SCAN DFPT electron–phonon coupling with its ground state, Boltzmann resistivity and Eliashberg equations (10 atoms, 243 k-points, 9-point q-mesh, 4,608-point fine k- and q-mesh): 27 min on 60 vCPUs (AMD EPYC).", "r²SCAN DFPT electron–phonon coupling with its ground state, Boltzmann resistivity and Eliashberg equations, completed despite an imaginary phonon, 2 runs (10 atoms, 16-point q-mesh, 8,192-point fine k- and q-mesh): 41 min (128 k-points) and 43 min (432 k-points) on 60 vCPUs (Intel Xeon).", "Together these used 111 vCPU-hours."]}}